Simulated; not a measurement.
{"formula": "HgPu2Br6", "space_group": "C2/m", "property": "refractive index and optical absorption", "method": {"name": "r²SCAN+rVV10 by independent particles, moved to HSE06's gap, without excitons, local fields, phonons or spin–orbit coupling", "program": "dft", "known_error": "We have no test on magnets, and in our tests on 54 other crystals with direct gaps over 1.2 eV, it missed the refractive index measured below the gap by 3% on average."}, "notes": ["Spin–orbit coupling, which is left out, splits a partly filled f shell, and may change the gap and this spectrum markedly.", "The onsets share the error of HSE06's gap. We have no test on such magnets, and in our tests on four magnetic dioxides of actinides HSE06 missed the measured gap by 0.3 eV on average.", "The remaining notes are on the crystal's structure and ground state.", "A partly filled 5f shell has several states in r²SCAN, and a calculation can end in one that is up to 0.1 eV per atom above the lowest, with another gap and another ranking of the magnetic orders. An order of the 5f electrons can distort a crystal far more here than it really does: in our tests it strained a cubic one by 3.5%.", "r²SCAN puts the filled 5f levels of plutonium too high and the empty ones too low, so the real gap may be much wider than r²SCAN's, as it was by 1.5 to 2 eV in our tests of three dioxides.", "r²SCAN+rVV10 can choose the wrong magnetic order, or give one to a crystal that really has none."], "caution": "Some of these results are doubtful; see the notes after them.", "structure": {"cell": {"a": 7.301, "b": 13.647, "c": 7.06, "beta": 96.31}, "sites": [["Hg", "2a", 0, 0, 0], ["Pu", "4h", 0, 0.3394, 0.5], ["Br", "4i", 0.3816, 0, 0.7225], ["Br", "8j", 0.1668, 0.2047, 0.2566]], "relaxed_in": "r²SCAN+rVV10", "starting_structure": "a calculated one from the Alexandria database"}, "values": {"refractive_index_at_long_wavelengths": 1.92, "electronic_permittivity": 3.68, "refractive_index_at_589_nm": 2.11, "refractive_index_at_589_nm_by_polarisation": {"perpendicular to the bc plane": 2.03, "along c": 2.08, "along b": 2.22}, "birefringence_at_long_wavelengths": 0.075, "birefringence_at_589_nm": 0.184, "abbe_number": null, "onset_of_direct_absorption_at_1_per_μm_eV": 2.1, "onset_above_band_gap_eV": 0.09, "onset_of_direct_absorption_at_10_per_μm_eV": 4.31, "direct_absorption_at_589_nm_per_μm": 1.1, "efficiency_of_an_ideal_solar_cell_0.5_μm_thick_by_direct_absorption_percent": 15.9}, "ground_state": {"method": "r²SCAN+rVV10", "program": "dft", "energy_above_hull_meV_per_atom": 123, "magnetic_order": "antiferromagnetic"}, "notes_on_the_results": {"notes": ["Every transition is moved up by 1.15 eV, which makes the least direct gap 2.01 eV, as in HSE06. That is also its band gap.", "The transition across r²SCAN+rVV10's least direct gap is weak: its Kane energy 2|p|²/m is 0.01 eV, as a mean over polarisations. No transition at that point up to 3.0 eV higher has a mean Kane energy of 1 eV.", "Some polarisation reaches 1 per μm at 2.02 eV, and at 2.17 eV all of them do, a spread of 0.15 eV. The first polarisation lies along a and the last at 40° from a, 42° apart.", "Up to 9 eV, the mean ε₂, smoothed by 0.1 eV, has peaks of 1.1 at 2.4 eV, 2.3 at 4.7 eV, 4.0 at 7.0 eV and 4.6 at 8.1 eV.", "Light of 589 nm lies above the direct gap, so the index there is the real part of a complex one, which we haven't tested and which can change fast with the wavelength. The mean index doesn't rise from 656 nm to 486, where it is 2.02 and 1.79, so it has no Abbe number.", "The mean indices, the absorption, its onsets and the efficiency are from n and k averaged over the three principal polarisations, whose permittivities are the eigenvalues of the complex tensor. The electronic permittivity is the mean of those eigenvalues in the static limit, and so needn't be the mean index squared. At 589 nm the three polarisations have indices of 2.04, 2.08 and 2.22, and coefficients 4πk/λ of 2.5, 0.43 and 0.33 per μm. The onsets that are given for single polarisations are for linear ones, which needn't be these. Where the polarisations differ much, a real film or powder can be far from their mean, depending on its grains' size and orientation.", "Sunlight (AM1.5G) offers 14.4 mA/cm² above the band gap of 2.01 eV, of which a film 500 nm thick on a mirror, with no reflection at its front, absorbs 10.2. With only the radiative loss of a perfect absorber with that gap, a film's efficiency would be 15.9%. That is as uncertain as the absorption near the edge.", "The shift exceeds the gap that it corrects, so the strength of the absorption near the edge is uncertain. Where that absorption is strong, the index is uncertain too, even at long wavelengths. In a magnet one shift for all transitions is crude, and those within an ion's own shell, which colour many such crystals, are missing. With Pu, spin–orbit coupling could lower the edge by anything from almost nothing to about 1.2 eV, and no value from this spectrum is corrected for that. If p, d or f levels of Hg and Pu form a band edge, spin–orbit coupling mixes them, which can brighten a weak or forbidden transition, though not one that parity forbids, and can shrink the spread between polarisations. r²SCAN+rVV10 misplaces the f levels of Pu, so the transitions from or to them are unreliable.", "The remaining notes are on the crystal's structure and ground state.", "The crystal's relaxation began in space group P-31m with 9 atoms in the primitive cell, and didn't keep that symmetry.", "The ground state's moments on plutonium are the spins alone, without the orbital moments that spin–orbit coupling brings. The real moments on plutonium, and their order, may be quite different, or they may vanish."]}, "run_times": {"this_property": ["HSE06 single point with band energies, 2 runs (18 atoms, 12 k-points, bands at 3 k-points, spin-polarised): 6.3 to 12 min each on 32 vCPUs (Intel Xeon).", "PBEsol+U single point, 2 runs (18 atoms, 4 k-points, spin-polarised): 25 to 61 s each on 4 vCPUs (Intel Xeon).", "PBEsol+U search for the lowest filling of the orbitals (18 atoms, 4 k-points, spin-polarised, light settings): 2.1 min on 4 vCPUs (Intel Xeon).", "r²SCAN+rVV10 single point with independent-particle optics, 2 runs (18 atoms, 96 k-points, spin-polarised): 3.9 min (1 k-point for the optics, 80 empty bands) and 62 min (165 empty bands, k·p interpolation between the k-points) on 16 vCPUs (Intel Xeon).", "Together these used 28 vCPU-hours."]}}